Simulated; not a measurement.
{"material": "amorphous Zr₀.₈Tm₀.₂O₁.₉ on GaN", "family": "amorphous insulators on GaN and silicon carbide", "design": {"channel": "GaN", "host": "Zr", "guest": "Tm", "share": 0.2, "nitrogen": 0}, "what": "one periodic stack of amorphous Zr₀.₈Tm₀.₂O₁.₉ and GaN(0001), with two interfaces", "formula": "Ga120Tm8Zr32H18N120O85", "method": "Quenched from the melt with the learned potential PET-MAD, and partly relaxed in r²SCAN (our DFT code) with the channel's inner planes held. The barriers use this stack's line-up, HSE06 edges for the channel, and dielectric-dependent PBE0 edges for the vibrating glass. The channel is two mirrored halves, whose backs are capped with hydrogen and face each other across a gap.", "check_against_measurements": {"summary": "Barriers for holes were compared with 18 photoemission values from three groups, mostly of simple oxides on GaN. A change of insulator within one group's values was 0.63 eV off, against 1.03 eV for predicting no change, but among the metal oxides alone it was hardly better than predicting no change. Barriers for electrons failed the same check (1.6 eV off, no better than no change), and oxynitrides, the interface's own dipole and the other properties are unchecked.", "properties": {"barrier for holes": {"bar": "missed, with an error in a change of 0.63 eV, where 0.5 was allowed and predicting no change gives 1.03", "least_change_taken_as_resolved": "0.65 eV"}}, "failed": {"barrier for electrons": "an error in a change of 1.63 eV, against a bar of 0.50 and 1.60 for predicting no change"}}, "known_limit": "Against 12 measured cases on GaN and SiC, ten of this method's conduction edges were within about 0.8 eV, as often high as low. MgO's was about 3 eV too low, and that of an oxide of Al and Ti 1.5 eV too high. So a change in the barrier for electrons between insulators was no better than predicting none. Where our DFT code holds a lanthanide's 4f shell in the core, it uses pslibrary's PAW files with an added f projector. That projector was set by agreement with VASP, so a repeat in VASP isn't wholly independent.", "caveats": ["The learned potential treated Tm as Lu. DFT has Tm with its 4f shell in the core, so the edges leave out any 4f levels.", "By our own rule, a cell is partly crystallised if its cations' strongest Bragg peak is over half a perfect crystal's. Glassy ones have 0.15 to 0.4 of it, and some lie between.", "The hybrid's gaps of these glasses can miss those of real films by about 2 eV either way. Silica's is 9.9 eV against a measured 8.9 (Afanas'ev and Stesmans, 2000), and MgO's barriers on GaN are 2.3 eV for holes and 0.1 for electrons, against a measured 1.2 and 2.8 (Supardan and colleagues, 2019)."], "against_photoemission": "This very pair wasn't compared. In the check's ZrO₂ on GaN, the insulator's conduction edge over the channel's valence edge is 0.32 eV below one group's measured value, and the barrier for holes is 0.75 eV above one group's measured value. This design may miss by another amount.", "quench_ps": 13.8, "partly_crystallised": false, "strongest_bragg_peak_of_the_cations": 0.347, "barriers_ev": {"electrons": 1.374, "holes": 1.075}, "r2scan_gap_at_one_k_point_ev": 2.158, "largest_force_left_ev_angstrom": 0.032, "structure_from_learned_potential": {"lattice_angstrom": [[9.567, 5.524, 0.0], [-9.567, 5.524, 0.0], [0.0, 0.0, 46.894]], "sites_fractional": [["Ga", 0.9959, 0.4985, 0.5974], ["Ga", 0.1654, 0.832, 0.5983], ["Ga", 0.005, 0.0042, 0.5969], ["Ga", 0.1646, 0.3331, 0.5955], ["Ga", 0.3311, 0.6642, 0.5979], ["Ga", 0.3352, 0.1679, 0.5991], ["Ga", 0.5015, 0.5006, 0.5989], ["Ga", 0.6687, 0.8312, 0.6002], ["Ga", 0.4995, 0.9999, 0.6], ["Ga", 0.6645, 0.3321, 0.5992], ["Ga", 0.8339, 0.6656, 0.5963], ["Ga", 0.831, 0.1631, 0.5997], ["N", 0.1646, 0.6642, 0.5843], ["N", 0.3342, 0.0008, 0.5854], ["N", 0.1713, 0.1688, 0.5837], ["N", 0.3341, 0.4999, 0.5843], ["N", 0.5016, 0.8334, 0.586], ["N", 0.5001, 0.3338, 0.5851], ["N", 0.667, 0.6672, 0.5845], ["N", 0.8336, 0.9979, 0.5851], ["N", 0.6647, 0.1659, 0.5856], ["N", 0.8293, 0.4965, 0.584], ["N", 0.0013, 0.8344, 0.5842], ["N", 0.9946, 0.3303, 0.5842], ["Ga", 0.1664, 0.6663, 0.5429], ["Ga", 0.3339, 0.0004, 0.5435], ["Ga", 0.1678, 0.1667, 0.5425], ["Ga", 0.3341, 0.5004, 0.5428], ["Ga", 0.5008, 0.8339, 0.5438], ["Ga", 0.5001, 0.3335, 0.5434], ["Ga", 0.6664, 0.6671, 0.5431], ["Ga", 0.8329, 0.9995, 0.5434], ["Ga", 0.6664, 0.1666, 0.5437], ["Ga", 0.8324, 0.4989, 0.5427], ["Ga", 0.0006, 0.8336, 0.5428], ["Ga", 0.9984, 0.3325, 0.5428], ["N", 0.0, 0.5, 0.5293], ["N", 0.1667, 0.8333, 0.5293], ["N", 0.0, 0.0, 0.5293], ["N", 0.1667, 0.3333, 0.5293], ["N", 0.3333, 0.6667, 0.5293], ["N", 0.3333, 0.1667, 0.5293], ["N", 0.5, 0.5, 0.5293], ["N", 0.6667, 0.8333, 0.5293], ["N", 0.5, 0.0, 0.5293], ["N", 0.6667, 0.3333, 0.5293], ["N", 0.8333, 0.6667, 0.5293], ["N", 0.8333, 0.1667, 0.5293], ["Ga", 0.0, 0.5, 0.4875], ["Ga", 0.1667, 0.8333, 0.4875], ["Ga", 0.0, 0.0, 0.4875], ["Ga", 0.1667, 0.3333, 0.4875], ["Ga", 0.3333, 0.6667, 0.4875], ["Ga", 0.3333, 0.1667, 0.4875], ["Ga", 0.5, 0.5, 0.4875], ["Ga", 0.6667, 0.8333, 0.4875], ["Ga", 0.5, 0.0, 0.4875], ["Ga", 0.6667, 0.3333, 0.4875], ["Ga", 0.8333, 0.6667, 0.4875], ["Ga", 0.8333, 0.1667, 0.4875], ["N", 0.1667, 0.6667, 0.4739], ["N", 0.3333, 1.0, 0.4739], ["N", 0.1667, 0.1667, 0.4739], ["N", 0.3333, 0.5, 0.4739], ["N", 0.5, 0.8333, 0.4739], ["N", 0.5, 0.3333, 0.4739], ["N", 0.6667, 0.6667, 0.4739], ["N", 0.8333, 1.0, 0.4739], ["N", 0.6667, 0.1667, 0.4739], ["N", 0.8333, 0.5, 0.4739], ["N", 0.0, 0.8333, 0.4739], ["N", 1.0, 0.3333, 0.4739], ["Ga", 0.1667, 0.6667, 0.4322], ["Ga", 0.3333, 1.0, 0.4322], ["Ga", 0.1667, 0.1667, 0.4322], ["Ga", 0.3333, 0.5, 0.4322], ["Ga", 0.5, 0.8333, 0.4322], ["Ga", 0.5, 0.3333, 0.4322], ["Ga", 0.6667, 0.6667, 0.4322], ["Ga", 0.8333, 1.0, 0.4322], ["Ga", 0.6667, 0.1667, 0.4322], ["Ga", 0.8333, 0.5, 0.4322], ["Ga", 0.0, 0.8333, 0.4322], ["Ga", 1.0, 0.3333, 0.4322], ["N", 0.0, 0.5, 0.4185], ["N", 0.1667, 0.8333, 0.4185], ["N", 0.0, 0.0, 0.4185], ["N", 0.1667, 0.3333, 0.4185], ["N", 0.3333, 0.6667, 0.4185], ["N", 0.3333, 0.1667, 0.4185], ["N", 0.5, 0.5, 0.4185], ["N", 0.6667, 0.8333, 0.4185], ["N", 0.5, 0.0, 0.4185], ["N", 0.6667, 0.3333, 0.4185], ["N", 0.8333, 0.6667, 0.4185], ["N", 0.8333, 0.1667, 0.4185], ["Ga", 0.0, 0.5, 0.3768], ["Ga", 0.1667, 0.8333, 0.3768], ["Ga", 0.0, 0.0, 0.3768], ["Ga", 0.1667, 0.3333, 0.3768], ["Ga", 0.3333, 0.6667, 0.3768], ["Ga", 0.3333, 0.1667, 0.3768], ["Ga", 0.5, 0.5, 0.3768], ["Ga", 0.6667, 0.8333, 0.3768], ["Ga", 0.5, 0.0, 0.3768], ["Ga", 0.6667, 0.3333, 0.3768], ["Ga", 0.8333, 0.6667, 0.3768], ["Ga", 0.8333, 0.1667, 0.3768], ["N", 0.1667, 0.6667, 0.3631], ["N", 0.3333, 1.0, 0.3631], ["N", 0.1667, 0.1667, 0.3631], ["N", 0.3333, 0.5, 0.3631], ["N", 0.5, 0.8333, 0.3631], ["N", 0.5, 0.3333, 0.3631], ["N", 0.6667, 0.6667, 0.3631], ["N", 0.8333, 1.0, 0.3631], ["N", 0.6667, 0.1667, 0.3631], ["N", 0.8333, 0.5, 0.3631], ["N", 0.0, 0.8333, 0.3631], ["N", 1.0, 0.3333, 0.3631], ["H", 0.3333, 1.0, 0.3414], ["H", 0.1667, 0.1667, 0.3414], ["H", 0.3333, 0.5, 0.3414], ["H", 0.5, 0.8333, 0.3414], ["H", 0.6667, 0.6667, 0.3414], ["H", 0.6667, 0.1667, 0.3414], ["H", 0.8333, 0.5, 0.3414], ["H", 0.0, 0.8333, 0.3414], ["H", 1.0, 0.3333, 0.3414], ["Ga", 0.0009, 0.4954, 0.9999], ["Ga", 0.1698, 0.8305, 0.9993], ["Ga", 0.0018, 0.9993, 0.007], ["Ga", 0.1693, 0.3346, 0.0012], ["Ga", 0.3337, 0.6646, 0.9994], ["Ga", 0.335, 0.166, 0.9995], ["Ga", 0.5004, 0.4993, 0.0021], ["Ga", 0.6664, 0.8298, 0.0009], ["Ga", 0.4988, 0.997, 0.9975], ["Ga", 0.6661, 0.3313, 0.9998], ["Ga", 0.8335, 0.6653, 0.9995], ["Ga", 0.8347, 0.1666, 0.9994], ["N", 0.1664, 0.6638, 0.0135], ["N", 0.3341, 0.9984, 0.0128], ["N", 0.1693, 0.1659, 0.0141], ["N", 0.3338, 0.5013, 0.0144], ["N", 0.499, 0.8324, 0.0133], ["N", 0.4995, 0.3299, 0.0145], ["N", 0.6698, 0.6662, 0.0144], ["N", 0.8342, 0.9995, 0.0136], ["N", 0.6656, 0.1624, 0.0127], ["N", 0.8348, 0.4989, 0.0127], ["N", 0.0035, 0.8322, 0.0135], ["N", 0.9992, 0.3304, 0.0144], ["Ga", 0.1669, 0.666, 0.0551], ["Ga", 0.3341, 0.9999, 0.0547], ["Ga", 0.1691, 0.1683, 0.0562], ["Ga", 0.3336, 0.501, 0.0557], ["Ga", 0.4991, 0.8335, 0.0549], ["Ga", 0.5002, 0.3326, 0.0556], ["Ga", 0.6673, 0.6666, 0.0556], ["Ga", 0.8319, 0.0004, 0.056], ["Ga", 0.6659, 0.1657, 0.0546], ["Ga", 0.8335, 0.4994, 0.0548], ["Ga", 0.0007, 0.8314, 0.0559], ["Ga", 0.9995, 0.3331, 0.0555], ["N", 0.0, 0.5, 0.069], ["N", 0.1667, 0.8333, 0.069], ["N", 0.0, 0.0, 0.069], ["N", 0.1667, 0.3333, 0.069], ["N", 0.3333, 0.6667, 0.069], ["N", 0.3333, 0.1667, 0.069], ["N", 0.5, 0.5, 0.069], ["N", 0.6667, 0.8333, 0.069], ["N", 0.5, 0.0, 0.069], ["N", 0.6667, 0.3333, 0.069], ["N", 0.8333, 0.6667, 0.069], ["N", 0.8333, 0.1667, 0.069], ["Ga", 0.0, 0.5, 0.1108], ["Ga", 0.1667, 0.8333, 0.1108], ["Ga", 0.0, 0.0, 0.1108], ["Ga", 0.1667, 0.3333, 0.1108], ["Ga", 0.3333, 0.6667, 0.1108], ["Ga", 0.3333, 0.1667, 0.1108], ["Ga", 0.5, 0.5, 0.1108], ["Ga", 0.6667, 0.8333, 0.1108], ["Ga", 0.5, 0.0, 0.1108], ["Ga", 0.6667, 0.3333, 0.1108], ["Ga", 0.8333, 0.6667, 0.1108], ["Ga", 0.8333, 0.1667, 0.1108], ["N", 0.1667, 0.6667, 0.1244], ["N", 0.3333, 1.0, 0.1244], ["N", 0.1667, 0.1667, 0.1244], ["N", 0.3333, 0.5, 0.1244], ["N", 0.5, 0.8333, 0.1244], ["N", 0.5, 0.3333, 0.1244], ["N", 0.6667, 0.6667, 0.1244], ["N", 0.8333, 1.0, 0.1244], ["N", 0.6667, 0.1667, 0.1244], ["N", 0.8333, 0.5, 0.1244], ["N", 0.0, 0.8333, 0.1244], ["N", 1.0, 0.3333, 0.1244], ["Ga", 0.1667, 0.6667, 0.1661], ["Ga", 0.3333, 1.0, 0.1661], ["Ga", 0.1667, 0.1667, 0.1661], ["Ga", 0.3333, 0.5, 0.1661], ["Ga", 0.5, 0.8333, 0.1661], ["Ga", 0.5, 0.3333, 0.1661], ["Ga", 0.6667, 0.6667, 0.1661], ["Ga", 0.8333, 1.0, 0.1661], ["Ga", 0.6667, 0.1667, 0.1661], ["Ga", 0.8333, 0.5, 0.1661], ["Ga", 0.0, 0.8333, 0.1661], ["Ga", 1.0, 0.3333, 0.1661], ["N", 0.0, 0.5, 0.1798], ["N", 0.1667, 0.8333, 0.1798], ["N", 0.0, 0.0, 0.1798], ["N", 0.1667, 0.3333, 0.1798], ["N", 0.3333, 0.6667, 0.1798], ["N", 0.3333, 0.1667, 0.1798], ["N", 0.5, 0.5, 0.1798], ["N", 0.6667, 0.8333, 0.1798], ["N", 0.5, 0.0, 0.1798], ["N", 0.6667, 0.3333, 0.1798], ["N", 0.8333, 0.6667, 0.1798], ["N", 0.8333, 0.1667, 0.1798], ["Ga", 0.0, 0.5, 0.2215], ["Ga", 0.1667, 0.8333, 0.2215], ["Ga", 0.0, 0.0, 0.2215], ["Ga", 0.1667, 0.3333, 0.2215], ["Ga", 0.3333, 0.6667, 0.2215], ["Ga", 0.3333, 0.1667, 0.2215], ["Ga", 0.5, 0.5, 0.2215], ["Ga", 0.6667, 0.8333, 0.2215], ["Ga", 0.5, 0.0, 0.2215], ["Ga", 0.6667, 0.3333, 0.2215], ["Ga", 0.8333, 0.6667, 0.2215], ["Ga", 0.8333, 0.1667, 0.2215], ["N", 0.1667, 0.6667, 0.2352], ["N", 0.3333, 1.0, 0.2352], ["N", 0.1667, 0.1667, 0.2352], ["N", 0.3333, 0.5, 0.2352], ["N", 0.5, 0.8333, 0.2352], ["N", 0.5, 0.3333, 0.2352], ["N", 0.6667, 0.6667, 0.2352], ["N", 0.8333, 1.0, 0.2352], ["N", 0.6667, 0.1667, 0.2352], ["N", 0.8333, 0.5, 0.2352], ["N", 0.0, 0.8333, 0.2352], ["N", 1.0, 0.3333, 0.2352], ["H", 0.3333, 1.0, 0.2569], ["H", 0.1667, 0.1667, 0.2569], ["H", 0.3333, 0.5, 0.2569], ["H", 0.5, 0.8333, 0.2569], ["H", 0.6667, 0.6667, 0.2569], ["H", 0.6667, 0.1667, 0.2569], ["H", 0.8333, 0.5, 0.2569], ["H", 0.0, 0.8333, 0.2569], ["H", 1.0, 0.3333, 0.2569], ["Zr", 0.164, 0.6524, 0.9359], ["Tm", 0.47, 0.2239, 0.7732], ["O", 0.1344, 0.783, 0.7258], ["O", 0.6764, 0.8233, 0.6407], ["O", 0.0856, 0.923, 0.9227], ["O", 0.0811, 0.038, 0.7483], ["O", 0.2966, 0.18, 0.804], ["O", 0.8476, 0.8649, 0.9042], ["O", 0.1572, 0.3199, 0.9632], ["O", 0.643, 0.3705, 0.6937], ["Zr", 0.3058, 0.0054, 0.9302], ["Zr", 0.8778, 0.7128, 0.9214], ["O", 0.5147, 0.653, 0.7757], ["O", 0.8648, 0.3247, 0.9109], ["O", 0.6539, 0.2215, 0.7557], ["O", 0.1399, 0.6257, 0.7739], ["O", 0.0698, 0.3691, 0.8509], ["O", 0.4936, 0.9867, 0.9571], ["O", 0.6539, 0.3365, 0.6397], ["Zr", 0.1718, 0.185, 0.6618], ["O", 0.3242, 0.6557, 0.6376], ["Tm", 0.9214, 0.8954, 0.7803], ["O", 0.3887, 0.3783, 0.9045], ["O", 0.5413, 0.7069, 0.9042], ["O", 0.3215, 0.9448, 0.8411], ["O", 0.84, 0.1787, 0.7302], ["Zr", 0.0516, 0.022, 0.8886], ["O", 0.9707, 0.4815, 0.6367], ["O", 0.8194, 0.5125, 0.8603], ["Zr", 0.2294, 0.3723, 0.879], ["Zr", 0.9558, 0.4488, 0.8776], ["O", 0.8455, 0.6626, 0.6354], ["O", 0.9206, 0.427, 0.6889], ["O", 0.2987, 0.8263, 0.9083], ["O", 0.6434, 0.9809, 0.9089], ["O", 0.145, 0.481, 0.9061], ["Tm", 0.8798, 0.8459, 0.6608], ["O", 0.3986, 0.5042, 0.8545], ["O", 0.2066, 0.4203, 0.7964], ["O", 0.2569, 0.0371, 0.8847], ["Zr", 0.5061, 0.3513, 0.9389], ["O", 0.8863, 0.0334, 0.8615], ["O", 0.0648, 0.0117, 0.6913], ["O", 0.8201, 0.6693, 0.6894], ["O", 0.0001, 0.1242, 0.7995], ["Zr", 0.0839, 0.4265, 0.6636], ["O", 0.4876, 0.8143, 0.6803], ["O", 0.5325, 0.1716, 0.8152], ["Zr", 0.6883, 0.8698, 0.8807], ["O", 0.2786, 0.5744, 0.733], ["O", 0.1351, 0.2866, 0.7373], ["O", 0.1774, 0.8237, 0.6369], ["Zr", 0.8081, 0.5057, 0.6632], ["O", 0.9213, 0.432, 0.809], ["O", 0.3369, 0.6742, 0.9588], ["O", 0.9956, 0.7698, 0.8042], ["O", 0.4947, 0.4807, 0.9642], ["Zr", 0.6683, 0.9941, 0.6658], ["Zr", 0.1861, 0.2497, 0.778], ["Tm", 0.4941, 0.9505, 0.8183], ["O", 0.8378, 0.7111, 0.7545], ["O", 0.7302, 0.5136, 0.8074], ["Tm", 0.9075, 0.589, 0.7768], ["O", 0.3543, 0.7097, 0.8113], ["O", 0.5803, 0.8613, 0.845], ["O", 0.3381, 0.9963, 0.6862], ["Zr", 0.3758, 0.7002, 0.7676], ["O", 0.0282, 0.2314, 0.6839], ["O", 0.4926, 0.9943, 0.6404], ["Zr", 0.3097, 0.8204, 0.6633], ["O", 0.7366, 0.0953, 0.8057], ["O", 0.1402, 0.319, 0.6344], ["O", 0.507, 0.9156, 0.7712], ["O", 0.7901, 0.9304, 0.6931], ["O", 0.6335, 0.1343, 0.689], ["O", 0.3496, 0.0575, 0.749], ["Zr", 0.4916, 0.1968, 0.6703], ["Zr", 0.5206, 0.8138, 0.9366], ["O", 0.803, 0.2617, 0.8548], ["Zr", 0.7573, 0.3009, 0.7176], ["Tm", 0.5406, 0.6734, 0.8219], ["Zr", 0.9669, 0.0959, 0.7191], ["O", 0.1739, 0.6274, 0.6836], ["O", 0.4891, 0.1703, 0.9161], ["Zr", 0.35, 0.1497, 0.8438], ["O", 0.0098, 0.8332, 0.864], ["O", 0.0289, 0.4917, 0.9604], ["Zr", 0.2106, 0.989, 0.7201], ["O", 0.5096, 0.5205, 0.6376], ["O", 0.521, 0.5862, 0.7058], ["Zr", 0.912, 0.1732, 0.8329], ["O", 0.6603, 0.8304, 0.9625], ["O", 0.8608, 0.692, 0.9613], ["O", 0.6518, 0.3204, 0.9606], ["O", 0.3421, 0.1846, 0.6394], ["Zr", 0.1346, 0.538, 0.8136], ["O", 0.1877, 0.8201, 0.96], ["O", 0.1926, 0.1936, 0.858], ["O", 0.5321, 0.3279, 0.8555], ["Zr", 0.462, 0.6238, 0.6643], ["Zr", 0.3377, 0.4132, 0.7192], ["Zr", 0.7081, 0.0643, 0.7639], ["Zr", 0.853, 0.6978, 0.8349], ["Zr", 0.7161, 0.3492, 0.83], ["O", 0.682, 0.681, 0.8598], ["Zr", 0.5582, 0.4969, 0.8789], ["O", 0.3855, 0.3464, 0.7561], ["O", 0.7935, 0.9432, 0.7506], ["O", 0.799, 0.1258, 0.6378], ["Zr", 0.1013, 0.5924, 0.7249], ["O", 0.3358, 0.1605, 0.9597], ["O", 0.0127, 0.6418, 0.9059], ["Tm", 0.7237, 0.7328, 0.7223], ["O", 0.2793, 0.4491, 0.6789], ["O", 0.3318, 0.2376, 0.6952], ["O", 0.0754, 0.204, 0.9066], ["O", 0.8423, 0.1777, 0.96], ["Tm", 0.6718, 0.1689, 0.9318], ["O", 0.033, 0.0199, 0.6361], ["O", 0.6798, 0.5238, 0.914], ["O", 0.9042, 0.475, 0.7404], ["Zr", 0.0188, 0.3059, 0.9365], ["O", 0.7679, 0.7947, 0.8129], ["O", 0.1224, 0.6323, 0.8524], ["Zr", 0.1843, 0.8183, 0.8718]]}, "structure_after_r2scan": {"lattice_angstrom": [[9.567, 5.524, 0.0], [-9.567, 5.524, 0.0], [0.0, 0.0, 46.894]], "sites_fractional": [["Ga", 0.9956, 0.4997, 0.5975], ["Ga", 0.1656, 0.8332, 0.5983], ["Ga", 0.0053, 0.0057, 0.5967], ["Ga", 0.1647, 0.3347, 0.5956], ["Ga", 0.331, 0.6657, 0.598], ["Ga", 0.3353, 0.1694, 0.599], ["Ga", 0.5011, 0.5023, 0.5987], ["Ga", 0.6682, 0.8326, 0.6], ["Ga", 0.4991, 0.0011, 0.5999], ["Ga", 0.6647, 0.334, 0.5995], ["Ga", 0.8338, 0.6671, 0.5962], ["Ga", 0.8307, 0.1644, 0.5997], ["N", 0.1645, 0.6654, 0.5844], ["N", 0.3341, 0.0022, 0.5853], ["N", 0.1715, 0.1705, 0.5837], ["N", 0.3339, 0.5015, 0.5842], ["N", 0.5014, 0.8348, 0.5859], ["N", 0.5004, 0.3354, 0.5851], ["N", 0.6671, 0.6687, 0.5844], ["N", 0.8336, 0.9993, 0.5851], ["N", 0.6646, 0.1676, 0.5857], ["N", 0.8294, 0.498, 0.5841], ["N", 0.0014, 0.8358, 0.5842], ["N", 0.9947, 0.3316, 0.5843], ["Ga", 0.1664, 0.6664, 0.543], ["Ga", 0.3339, 0.0006, 0.5435], ["Ga", 0.168, 0.1671, 0.5425], ["Ga", 0.334, 0.5007, 0.5429], ["Ga", 0.5008, 0.834, 0.5438], ["Ga", 0.5002, 0.3337, 0.5434], ["Ga", 0.6664, 0.6674, 0.5431], ["Ga", 0.8328, 0.9997, 0.5434], ["Ga", 0.6663, 0.1669, 0.5438], ["Ga", 0.8323, 0.4991, 0.5428], ["Ga", 0.0006, 0.8337, 0.5428], ["Ga", 0.9984, 0.3327, 0.5429], ["N", 0.0, 0.5, 0.5293], ["N", 0.1667, 0.8333, 0.5293], ["N", 0.0, 0.0, 0.5293], ["N", 0.1667, 0.3333, 0.5293], ["N", 0.3333, 0.6667, 0.5293], ["N", 0.3333, 0.1667, 0.5293], ["N", 0.5, 0.5, 0.5293], ["N", 0.6667, 0.8333, 0.5293], ["N", 0.5, 0.0, 0.5293], ["N", 0.6667, 0.3333, 0.5293], ["N", 0.8333, 0.6667, 0.5293], ["N", 0.8333, 0.1667, 0.5293], ["Ga", 0.0, 0.5, 0.4875], ["Ga", 0.1667, 0.8333, 0.4875], ["Ga", 0.0, 0.0, 0.4875], ["Ga", 0.1667, 0.3333, 0.4875], ["Ga", 0.3333, 0.6667, 0.4875], ["Ga", 0.3333, 0.1667, 0.4875], ["Ga", 0.5, 0.5, 0.4875], ["Ga", 0.6667, 0.8333, 0.4875], ["Ga", 0.5, 0.0, 0.4875], ["Ga", 0.6667, 0.3333, 0.4875], ["Ga", 0.8333, 0.6667, 0.4875], ["Ga", 0.8333, 0.1667, 0.4875], ["N", 0.1667, 0.6667, 0.4739], ["N", 0.3333, 1.0, 0.4739], ["N", 0.1667, 0.1667, 0.4739], ["N", 0.3333, 0.5, 0.4739], ["N", 0.5, 0.8333, 0.4739], ["N", 0.5, 0.3333, 0.4739], ["N", 0.6667, 0.6667, 0.4739], ["N", 0.8333, 1.0, 0.4739], ["N", 0.6667, 0.1667, 0.4739], ["N", 0.8333, 0.5, 0.4739], ["N", 0.0, 0.8333, 0.4739], ["N", 1.0, 0.3333, 0.4739], ["Ga", 0.1667, 0.6667, 0.4322], ["Ga", 0.3333, 1.0, 0.4322], ["Ga", 0.1667, 0.1667, 0.4322], ["Ga", 0.3333, 0.5, 0.4322], ["Ga", 0.5, 0.8333, 0.4322], ["Ga", 0.5, 0.3333, 0.4322], ["Ga", 0.6667, 0.6667, 0.4322], ["Ga", 0.8333, 1.0, 0.4322], ["Ga", 0.6667, 0.1667, 0.4322], ["Ga", 0.8333, 0.5, 0.4322], ["Ga", 0.0, 0.8333, 0.4322], ["Ga", 1.0, 0.3333, 0.4322], ["N", 0.0, 0.5, 0.4185], ["N", 0.1667, 0.8333, 0.4185], ["N", 0.0, 0.0, 0.4185], ["N", 0.1667, 0.3333, 0.4185], ["N", 0.3333, 0.6667, 0.4185], ["N", 0.3333, 0.1667, 0.4185], ["N", 0.5, 0.5, 0.4185], ["N", 0.6667, 0.8333, 0.4185], ["N", 0.5, 0.0, 0.4185], ["N", 0.6667, 0.3333, 0.4185], ["N", 0.8333, 0.6667, 0.4185], ["N", 0.8333, 0.1667, 0.4185], ["Ga", 0.0, 0.5, 0.3768], ["Ga", 0.1667, 0.8333, 0.3768], ["Ga", 0.0, 0.0, 0.3768], ["Ga", 0.1667, 0.3333, 0.3768], ["Ga", 0.3333, 0.6667, 0.3768], ["Ga", 0.3333, 0.1667, 0.3768], ["Ga", 0.5, 0.5, 0.3768], ["Ga", 0.6667, 0.8333, 0.3768], ["Ga", 0.5, 0.0, 0.3768], ["Ga", 0.6667, 0.3333, 0.3768], ["Ga", 0.8333, 0.6667, 0.3768], ["Ga", 0.8333, 0.1667, 0.3768], ["N", 0.1667, 0.6667, 0.3631], ["N", 0.3333, 1.0, 0.3631], ["N", 0.1667, 0.1667, 0.3631], ["N", 0.3333, 0.5, 0.3631], ["N", 0.5, 0.8333, 0.3631], ["N", 0.5, 0.3333, 0.3631], ["N", 0.6667, 0.6667, 0.3631], ["N", 0.8333, 1.0, 0.3631], ["N", 0.6667, 0.1667, 0.3631], ["N", 0.8333, 0.5, 0.3631], ["N", 0.0, 0.8333, 0.3631], ["N", 1.0, 0.3333, 0.3631], ["H", 0.3333, 1.0, 0.3414], ["H", 0.1667, 0.1667, 0.3414], ["H", 0.3333, 0.5, 0.3414], ["H", 0.5, 0.8333, 0.3414], ["H", 0.6667, 0.6667, 0.3414], ["H", 0.6667, 0.1667, 0.3414], ["H", 0.8333, 0.5, 0.3414], ["H", 0.0, 0.8333, 0.3414], ["H", 1.0, 0.3333, 0.3414], ["Ga", 0.0011, 0.497, 0.9998], ["Ga", 0.17, 0.8323, 0.9991], ["Ga", 0.0017, 0.0002, 0.0066], ["Ga", 0.1681, 0.3343, 0.0009], ["Ga", 0.3334, 0.6654, 0.999], ["Ga", 0.3347, 0.1666, 0.9995], ["Ga", 0.4996, 0.4997, 0.0018], ["Ga", 0.6663, 0.8302, 0.0004], ["Ga", 0.4992, 0.9978, 0.9975], ["Ga", 0.6654, 0.3324, 0.9994], ["Ga", 0.8336, 0.6663, 0.9994], ["Ga", 0.834, 0.168, 0.9992], ["N", 0.1671, 0.6655, 0.0134], ["N", 0.3347, 0.9995, 0.0129], ["N", 0.1692, 0.1666, 0.0142], ["N", 0.3328, 0.5017, 0.0142], ["N", 0.4992, 0.8326, 0.0132], ["N", 0.4994, 0.3309, 0.0145], ["N", 0.6695, 0.6666, 0.0142], ["N", 0.8339, 0.0003, 0.0134], ["N", 0.6654, 0.164, 0.0127], ["N", 0.8346, 0.4995, 0.0127], ["N", 0.0034, 0.8333, 0.0135], ["N", 0.9988, 0.3315, 0.0144], ["Ga", 0.167, 0.6662, 0.0549], ["Ga", 0.3342, 0.0001, 0.0546], ["Ga", 0.169, 0.1684, 0.0561], ["Ga", 0.3333, 0.5011, 0.0554], ["Ga", 0.499, 0.8334, 0.0548], ["Ga", 0.5002, 0.3327, 0.0554], ["Ga", 0.6672, 0.6666, 0.0555], ["Ga", 0.8318, 0.0005, 0.0558], ["Ga", 0.6657, 0.166, 0.0545], ["Ga", 0.8334, 0.4994, 0.0547], ["Ga", 0.0007, 0.8316, 0.0558], ["Ga", 0.9995, 0.3333, 0.0554], ["N", 0.0, 0.5, 0.069], ["N", 0.1667, 0.8333, 0.069], ["N", 0.0, 0.0, 0.069], ["N", 0.1667, 0.3333, 0.069], ["N", 0.3333, 0.6667, 0.069], ["N", 0.3333, 0.1667, 0.069], ["N", 0.5, 0.5, 0.069], ["N", 0.6667, 0.8333, 0.069], ["N", 0.5, 0.0, 0.069], ["N", 0.6667, 0.3333, 0.069], ["N", 0.8333, 0.6667, 0.069], ["N", 0.8333, 0.1667, 0.069], ["Ga", 0.0, 0.5, 0.1108], ["Ga", 0.1667, 0.8333, 0.1108], ["Ga", 0.0, 0.0, 0.1108], ["Ga", 0.1667, 0.3333, 0.1108], ["Ga", 0.3333, 0.6667, 0.1108], ["Ga", 0.3333, 0.1667, 0.1108], ["Ga", 0.5, 0.5, 0.1108], ["Ga", 0.6667, 0.8333, 0.1108], ["Ga", 0.5, 0.0, 0.1108], ["Ga", 0.6667, 0.3333, 0.1108], ["Ga", 0.8333, 0.6667, 0.1108], ["Ga", 0.8333, 0.1667, 0.1108], ["N", 0.1667, 0.6667, 0.1244], ["N", 0.3333, 1.0, 0.1244], ["N", 0.1667, 0.1667, 0.1244], ["N", 0.3333, 0.5, 0.1244], ["N", 0.5, 0.8333, 0.1244], ["N", 0.5, 0.3333, 0.1244], ["N", 0.6667, 0.6667, 0.1244], ["N", 0.8333, 1.0, 0.1244], ["N", 0.6667, 0.1667, 0.1244], ["N", 0.8333, 0.5, 0.1244], ["N", 0.0, 0.8333, 0.1244], ["N", 1.0, 0.3333, 0.1244], ["Ga", 0.1667, 0.6667, 0.1661], ["Ga", 0.3333, 1.0, 0.1661], ["Ga", 0.1667, 0.1667, 0.1661], ["Ga", 0.3333, 0.5, 0.1661], ["Ga", 0.5, 0.8333, 0.1661], ["Ga", 0.5, 0.3333, 0.1661], ["Ga", 0.6667, 0.6667, 0.1661], ["Ga", 0.8333, 1.0, 0.1661], ["Ga", 0.6667, 0.1667, 0.1661], ["Ga", 0.8333, 0.5, 0.1661], ["Ga", 0.0, 0.8333, 0.1661], ["Ga", 1.0, 0.3333, 0.1661], ["N", 0.0, 0.5, 0.1798], ["N", 0.1667, 0.8333, 0.1798], ["N", 0.0, 0.0, 0.1798], ["N", 0.1667, 0.3333, 0.1798], ["N", 0.3333, 0.6667, 0.1798], ["N", 0.3333, 0.1667, 0.1798], ["N", 0.5, 0.5, 0.1798], ["N", 0.6667, 0.8333, 0.1798], ["N", 0.5, 0.0, 0.1798], ["N", 0.6667, 0.3333, 0.1798], ["N", 0.8333, 0.6667, 0.1798], ["N", 0.8333, 0.1667, 0.1798], ["Ga", 0.0, 0.5, 0.2215], ["Ga", 0.1667, 0.8333, 0.2215], ["Ga", 0.0, 0.0, 0.2215], ["Ga", 0.1667, 0.3333, 0.2215], ["Ga", 0.3333, 0.6667, 0.2215], ["Ga", 0.3333, 0.1667, 0.2215], ["Ga", 0.5, 0.5, 0.2215], ["Ga", 0.6667, 0.8333, 0.2215], ["Ga", 0.5, 0.0, 0.2215], ["Ga", 0.6667, 0.3333, 0.2215], ["Ga", 0.8333, 0.6667, 0.2215], ["Ga", 0.8333, 0.1667, 0.2215], ["N", 0.1667, 0.6667, 0.2352], ["N", 0.3333, 1.0, 0.2352], ["N", 0.1667, 0.1667, 0.2352], ["N", 0.3333, 0.5, 0.2352], ["N", 0.5, 0.8333, 0.2352], ["N", 0.5, 0.3333, 0.2352], ["N", 0.6667, 0.6667, 0.2352], ["N", 0.8333, 1.0, 0.2352], ["N", 0.6667, 0.1667, 0.2352], ["N", 0.8333, 0.5, 0.2352], ["N", 0.0, 0.8333, 0.2352], ["N", 1.0, 0.3333, 0.2352], ["H", 0.3333, 1.0, 0.2569], ["H", 0.1667, 0.1667, 0.2569], ["H", 0.3333, 0.5, 0.2569], ["H", 0.5, 0.8333, 0.2569], ["H", 0.6667, 0.6667, 0.2569], ["H", 0.6667, 0.1667, 0.2569], ["H", 0.8333, 0.5, 0.2569], ["H", 0.0, 0.8333, 0.2569], ["H", 1.0, 0.3333, 0.2569], ["Zr", 0.1609, 0.6563, 0.9355], ["Tm", 0.4667, 0.2282, 0.7734], ["O", 0.1311, 0.7858, 0.7256], ["O", 0.6751, 0.8279, 0.6406], ["O", 0.0783, 0.9263, 0.9231], ["O", 0.0792, 0.0454, 0.7481], ["O", 0.2943, 0.1895, 0.8045], ["O", 0.8424, 0.8681, 0.9039], ["O", 0.1497, 0.3155, 0.9631], ["O", 0.6452, 0.3783, 0.6937], ["Zr", 0.2966, 0.0073, 0.9299], ["Zr", 0.874, 0.7169, 0.9215], ["O", 0.5076, 0.6588, 0.7753], ["O", 0.8601, 0.328, 0.9109], ["O", 0.6501, 0.2246, 0.7554], ["O", 0.1367, 0.6301, 0.7742], ["O", 0.0644, 0.3743, 0.8512], ["O", 0.496, 0.9882, 0.9575], ["O", 0.6549, 0.3429, 0.6398], ["Zr", 0.1722, 0.1882, 0.6614], ["O", 0.3246, 0.6608, 0.6376], ["Tm", 0.9211, 0.905, 0.7807], ["O", 0.3806, 0.3832, 0.9052], ["O", 0.5378, 0.7082, 0.9038], ["O", 0.3188, 0.9551, 0.8413], ["O", 0.8377, 0.1834, 0.7298], ["Zr", 0.0456, 0.027, 0.8887], ["O", 0.9709, 0.4853, 0.6367], ["O", 0.8195, 0.5232, 0.8607], ["Zr", 0.2217, 0.3765, 0.8791], ["Zr", 0.9511, 0.4548, 0.8778], ["O", 0.8437, 0.6667, 0.6354], ["O", 0.9236, 0.4335, 0.6895], ["O", 0.2926, 0.8305, 0.9081], ["O", 0.6374, 0.9824, 0.9087], ["O", 0.1403, 0.4862, 0.9065], ["Tm", 0.8782, 0.8513, 0.6607], ["O", 0.3895, 0.5125, 0.8551], ["O", 0.2078, 0.4299, 0.7967], ["O", 0.2505, 0.0423, 0.8853], ["Zr", 0.5012, 0.3533, 0.9386], ["O", 0.8813, 0.0393, 0.8611], ["O", 0.0649, 0.0171, 0.6913], ["O", 0.8197, 0.6756, 0.6895], ["O", 0.9955, 0.1347, 0.799], ["Zr", 0.0848, 0.4318, 0.6636], ["O", 0.4875, 0.8211, 0.6804], ["O", 0.5291, 0.1818, 0.8162], ["Zr", 0.6864, 0.8769, 0.8801], ["O", 0.2769, 0.5822, 0.7328], ["O", 0.1339, 0.2952, 0.7374], ["O", 0.1785, 0.8284, 0.6367], ["Zr", 0.8099, 0.5127, 0.6634], ["O", 0.9196, 0.4406, 0.8098], ["O", 0.3348, 0.6769, 0.9585], ["O", 0.9936, 0.779, 0.8049], ["O", 0.4895, 0.4822, 0.964], ["Zr", 0.668, 0.0011, 0.6658], ["Zr", 0.1846, 0.2591, 0.7779], ["Tm", 0.4913, 0.9589, 0.8182], ["O", 0.8398, 0.7208, 0.7547], ["O", 0.7291, 0.5232, 0.8075], ["Tm", 0.9078, 0.5965, 0.7771], ["O", 0.3519, 0.7198, 0.8114], ["O", 0.577, 0.8687, 0.845], ["O", 0.337, 0.0032, 0.6865], ["Zr", 0.3694, 0.708, 0.7675], ["O", 0.0311, 0.2378, 0.6838], ["O", 0.4927, 0.9968, 0.6401], ["Zr", 0.3102, 0.8277, 0.6637], ["O", 0.7311, 0.1015, 0.8057], ["O", 0.1437, 0.3244, 0.6345], ["O", 0.5059, 0.9226, 0.7711], ["O", 0.79, 0.9373, 0.6928], ["O", 0.632, 0.1411, 0.6885], ["O", 0.3427, 0.0582, 0.7501], ["Zr", 0.4913, 0.2051, 0.6706], ["Zr", 0.5195, 0.8157, 0.9368], ["O", 0.7981, 0.27, 0.8548], ["Zr", 0.7566, 0.3074, 0.7178], ["Tm", 0.5339, 0.6792, 0.8216], ["Zr", 0.9669, 0.1035, 0.7188], ["O", 0.1733, 0.634, 0.6832], ["O", 0.4828, 0.1725, 0.916], ["Zr", 0.3482, 0.1607, 0.8442], ["O", 0.0059, 0.8395, 0.8641], ["O", 0.0283, 0.4958, 0.9605], ["Zr", 0.2065, 0.9909, 0.7205], ["O", 0.506, 0.5246, 0.6373], ["O", 0.5205, 0.5916, 0.7055], ["Zr", 0.9054, 0.18, 0.8327], ["O", 0.6605, 0.8301, 0.962], ["O", 0.8603, 0.6921, 0.9613], ["O", 0.6471, 0.3221, 0.9605], ["O", 0.3419, 0.1873, 0.6392], ["Zr", 0.1323, 0.5442, 0.8141], ["O", 0.1867, 0.8248, 0.96], ["O", 0.1877, 0.1993, 0.8584], ["O", 0.5277, 0.3429, 0.8561], ["Zr", 0.4634, 0.6313, 0.6641], ["Zr", 0.3372, 0.4212, 0.719], ["Zr", 0.7069, 0.0698, 0.7638], ["Zr", 0.8483, 0.7063, 0.835], ["Zr", 0.7104, 0.3607, 0.8313], ["O", 0.6762, 0.6888, 0.8593], ["Zr", 0.5493, 0.512, 0.8804], ["O", 0.3831, 0.3509, 0.7559], ["O", 0.7915, 0.9484, 0.7504], ["O", 0.8011, 0.1316, 0.6379], ["Zr", 0.0975, 0.5948, 0.7241], ["O", 0.3318, 0.1616, 0.96], ["O", 0.0076, 0.6455, 0.9064], ["Tm", 0.722, 0.7409, 0.7229], ["O", 0.28, 0.4587, 0.6791], ["O", 0.3341, 0.2476, 0.6946], ["O", 0.0667, 0.2075, 0.9066], ["O", 0.8371, 0.1806, 0.96], ["Tm", 0.6665, 0.1706, 0.9316], ["O", 0.0332, 0.0242, 0.6359], ["O", 0.6733, 0.5287, 0.9142], ["O", 0.9004, 0.4804, 0.7406], ["Zr", 0.0139, 0.31, 0.9367], ["O", 0.7633, 0.8018, 0.8125], ["O", 0.1201, 0.6386, 0.8529], ["Zr", 0.1815, 0.8258, 0.8711]]}, "definitions": "The barrier for holes is the channel's valence edge less the insulator's, and that for electrons is the insulator's conduction edge less the channel's. By our own rule, the glass's valence edge passes over one filled level for every 20 anions, which in oxides usually puts it 0.2 to 0.7 eV under the highest, and with nitrogen can put it further. Its conduction edge passes over up to as many empty levels that are spread over fewer than ten atoms.", "run_times": ["r²SCAN and HSE06 on the channel's crystal in our DFT code (4 atoms): 11 s on 16 vCPUs (Intel Xeon).", "melt, quench and vibrations of the glass with PET-MAD, 6 runs (87 atoms): 1,314 to 1,833 s each on 4 vCPUs (AMD EPYC).", "r²SCAN relaxation of the glass in our DFT code, 6 runs (87 atoms): 133 to 498 s each on 16 vCPUs (AMD EPYC, Intel Xeon).", "levels of the glass in our DFT code, once with HSE06 and twice with dielectric-dependent PBE0, 6 runs (87 atoms): 138 to 390 s each on 16 vCPUs (AMD EPYC, Intel Xeon).", "melt and quench of the insulator on the channel with PET-MAD, 10 runs (293 atoms): 1,322 to 3,260 s each on 16 vCPUs (AMD EPYC).", "r²SCAN relaxation of the stack in our DFT code, 10 runs (383 atoms): 284 to 742 s each on 16 vCPUs (AMD EPYC, Intel Xeon)."]}